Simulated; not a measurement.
{"reaction": "HfF4(NH2Me) → HfF4 + MeNH2", "what": "Loss of NH2Me from tetrafluoro(methylamine)hafnium as a neutral molecule, in the gas", "ligands": {"NH2Me": "methylamine"}, "about": "Each species is calculated as one uncharged molecule in vacuum, in its lowest form found, whatever its form in a real solid, liquid or vapour. Molecules are chosen to fill series, and some have never been made.", "series": ["Loss of NH2Me from MF4(NH2Me) as a neutral molecule, in the gas", "Loss of L from HfF4L as a neutral molecule, in the gas", "Loss of NH2Me from Hf(NH2Me)Z4 as a neutral molecule, in the gas"], "method": {"program": "The DFT code, in Gaussian basis sets, with all electrons and scalar relativity (X2C).", "structures": "Shapes, conformers and spins were searched with the learned potential OrbMol-v2. The lowest few of each spin were then relaxed in PBE0-D3(BJ), which also gave the harmonic vibrations. That used x2c-TZVPPall on C and H, and the energies' basis on other atoms.", "energies": "Single points on those structures, each with a search for lower electronic states, in x2c-TZVPPall (quadruple zeta from K on) with added diffuse functions, and with no counterpoise correction. Open shells are unrestricted, and so is a singlet where that lowers it. Each species has the spin that is lowest in ωB97M-V, which is the main method. ωB97M(2) is a double hybrid.", "CCSD(T)": "On restricted Hartree–Fock orbitals, in x2c-TZVPPall, plus MP2's change on going to x2c-QZVPPall with added diffuse functions. Hf to Hg instead have cc-pwCVTZ-PP and cc-pwCVQZ-PP, with core potentials. The valence is correlated, with any shells just under it, and the rest is frozen. It isn't extrapolated to a complete basis.", "thermal_terms": "An ideal gas at 1 bar, of rigid rotors with PBE0-D3(BJ)'s unscaled harmonic vibrations. The entropy of modes under about 100 cm⁻¹ is damped by Grimme's formula. Only one conformer counts, so entropies and free energies of floppy molecules are rough. All the methods share these terms, and the spin–orbit shift.", "charges_and_bond_orders": "Intrinsic charges and spin populations come from the DFT code's own form of intrinsic atomic orbitals, and bond orders are Wiberg–Mayer indices in similar orbitals.", "spin_orbit_coupling": "Its shift is that of self-consistent two-component PBE0, in a triple-zeta basis with spin–orbit core potentials on heavy atoms. A light degenerate radical has its first-order lowering instead, and a free F, Cl or Br atom has its hydride's shift plus that lowering (an atom's from the DFT code's built-in PBE atom)."}, "check_against_measurements": "This reaction counts as unchecked, as the check had too few cases like it. On 25 measured binding enthalpies of neutral ligands (mostly CO on transition metals, and amines and ethers on group 13), ωB97M-V is off by a mean of 13 kJ/mol (12%), and misses the marks that were set beforehand.", "check_of_the_search": "Of 139 random reactions that were searched again, with 2.5 times the effort and other random starts, 0 of 263 species and 2 of 32 saddles came out over 4 kJ/mol lower. The largest fall in a barrier was 41 kJ/mol (13%). The reaction enthalpies moved by a mean of 0.1 kJ/mol (0.04%). That leaves out 1 whose repeat hadn't ended.", "products_less_reactants": {"enthalpy_at_298_K_kJ_per_mol": {"ωB97M-V": 111.1, "PBE0-D3(BJ)": 105.4, "r²SCAN-D4": 108.8, "ωB97M(2)": 113.4, "CCSD(T)": 112.3}, "agreement": "The 5 values agree on its sign. They span 8 kJ/mol, or 7% of ωB97M-V's.", "its_parts_kJ_per_mol": {"ωB97M-V electronic energy": 119.6, "spin–orbit shift": -0.1, "PBE0-D3(BJ) zero-point energy": -9.0, "heating to 298 K": 0.6}, "PBE0-D3(BJ)_entropy_at_298_K_J_per_mol_K": 143, "ωB97M-V_Gibbs_energy_at_1_bar_kJ_per_mol": {"298 K": 68, "500 K": 38, "700 K": 8}, "D3(BJ)_dispersion's_part_of_PBE0's_value_kJ_per_mol": 9.5}, "the_broken_bond_in_PBE0-D3(BJ)": {"ligand": "NH2Me", "distances_Å": {"Hf–N": 2.406}, "bond_order": 0.32, "relaxed_force_constant_N_per_m": 91, "ligand's_intrinsic_charge_e": 0.18, "ligand's_Bader_charge_e": 0.1, "electronic_energy_to_part_the_unrelaxed_fragments_kJ_per_mol": 139, "their_relaxation_afterwards_kJ_per_mol": {"the rest": -24, "the ligand": -1}}, "ceilings_on_the_rate": {"method": "A rough ceiling, as no path was searched: the equilibrium constant, times the rate at which the two products would rejoin if every collision of hard spheres 5 Å across did so, and at most kT/h. A barrier to rejoining, a change of spin or the need to line up makes the real rate lower, perhaps by powers of ten. It's the forward rate alone, in the high-pressure limit, so a small molecule at a reactor's pressure can be far slower, and a surface far faster. The rates aren't checked against measurements, and an error of 10 kJ/mol changes one 8-fold at 300 °C. The methods share their entropies, whose error can be tenfold too, and isn't in the spread.", "200 °C": {"log10_of_the_rate_per_s": {"ωB97M-V": 5.3, "PBE0-D3(BJ)": 5.9, "r²SCAN-D4": 5.5, "ωB97M(2)": 5.0, "CCSD(T)": 5.1}, "spread_across_methods_in_powers_of_ten": 0.9, "in_ωB97M-V": {"set_by": "the products' parting", "ΔH_kJ_per_mol": 109, "log10_of_the_prefactor_of_exp(−ΔH/RT)_per_s": 17.3}}, "300 °C": {"log10_of_the_rate_per_s": {"ωB97M-V": 7.4, "PBE0-D3(BJ)": 7.9, "r²SCAN-D4": 7.6, "ωB97M(2)": 7.2, "CCSD(T)": 7.3}, "spread_across_methods_in_powers_of_ten": 0.7, "in_ωB97M-V": {"set_by": "the products' parting", "ΔH_kJ_per_mol": 108, "log10_of_the_prefactor_of_exp(−ΔH/RT)_per_s": 17.2}}, "400 °C": {"log10_of_the_rate_per_s": {"ωB97M-V": 8.9, "PBE0-D3(BJ)": 9.3, "r²SCAN-D4": 9.1, "ωB97M(2)": 8.7, "CCSD(T)": 8.8}, "spread_across_methods_in_powers_of_ten": 0.6, "in_ωB97M-V": {"set_by": "the products' parting", "ΔH_kJ_per_mol": 106, "log10_of_the_prefactor_of_exp(−ΔH/RT)_per_s": 17.1}}}, "species": [{"species": "HfF4(NH2Me)", "name": "tetrafluoro(methylamine)hafnium", "formula": "CH5F4HfN", "spin": "singlet", "starts_relaxed": {"by the learned potential": 40, "by DFT, until clearly higher": 3}, "in_PBE0-D3(BJ)": {"bonds_to_the_centre": [{"ligand": "F", "count": 4, "distances_Å": {"Hf–F": 1.912}, "bond_order": 0.78, "relaxed_force_constant_N_per_m": 374, "ligand's_intrinsic_charge_e": -0.53}, {"ligand": "NH2Me", "count": 1, "distances_Å": {"Hf–N": 2.406}, "bond_order": 0.32, "relaxed_force_constant_N_per_m": 91, "ligand's_intrinsic_charge_e": 0.18}], "angles_degrees": {"F–Hf–F": [100, 117], "F–Hf–N": [79, 80, 179]}, "centre's_charge_e": {"intrinsic": 1.91, "Bader": 2.82}, "dipole_moment_D": 5.68, "highest_filled_level_eV": -9.52, "orbital_gap_eV": 8.76, "zero_point_energy_kJ_per_mol": 198.6, "entropy_at_298_K_J_per_mol_K": 425, "strongest_harmonic_infrared_bands_[cm⁻¹,km/mol]": [[203, 54], [619, 298], [625, 178], [650, 39], [1026, 104]], "atoms_Å": "Hf 0.000 0.000 0.000; F -0.466 -1.772 -0.548; F -1.198 0.221 1.469; F 1.674 0.222 0.896; F -0.583 1.438 -1.118; C 2.461 -1.348 -1.765; N 1.491 -0.249 -1.872; H 3.111 -1.418 -2.639; H 1.918 -2.285 -1.649; H 3.072 -1.192 -0.878; H 0.922 -0.367 -2.703; H 1.977 0.633 -1.996"}}, {"species": "HfF4", "name": "hafnium tetrafluoride", "formula": "F4Hf", "spin": "singlet", "starts_relaxed": {"by the learned potential": 16, "by DFT, until clearly higher": 3}, "in_PBE0-D3(BJ)": {"bonds_to_the_centre": [{"ligand": "F", "count": 4, "distances_Å": {"Hf–F": 1.887}, "bond_order": 0.84, "relaxed_force_constant_N_per_m": 435, "ligand's_intrinsic_charge_e": -0.5}], "angles_degrees": {"F–Hf–F": [109, 110]}, "centre's_charge_e": {"intrinsic": 1.99, "Bader": 2.82}, "dipole_moment_D": 0.0, "highest_filled_level_eV": -12.18, "orbital_gap_eV": 11.22, "zero_point_energy_kJ_per_mol": 21.0, "entropy_at_298_K_J_per_mol_K": 327, "strongest_harmonic_infrared_bands_[cm⁻¹,km/mol]": [[166, 71], [661, 463]], "atoms_Å": "Hf 0.000 0.000 0.000; F 1.370 -1.040 -0.776; F 0.581 1.788 0.159; F -0.416 -0.680 1.710; F -1.536 -0.066 -1.095"}}, {"species": "MeNH2", "name": "methylamine", "formula": "CH5N", "smiles": "CN", "spin": "singlet"}], "run_times": ["search over shapes, conformers and spins, with the learned potential OrbMol-v2, 3 runs (5 to 12 atoms): 12 to 82 s each on 4 vCPUs (AMD EPYC, Intel Xeon).", "PBE0-D3(BJ) relaxations and vibrations, in the DFT code (12 atoms): 301 s on 8 vCPUs (AMD EPYC).", "single points in four functionals, with PBE0's charges and bond orders, in the DFT code (12 atoms): 94 s on 8 vCPUs (AMD EPYC).", "PBE0-D3(BJ) relaxations and vibrations, in the DFT code, 2 runs (5 to 7 atoms): 18 to 334 s each on 4 vCPUs (AMD EPYC).", "single points in four functionals, with PBE0's charges and bond orders, in the DFT code, 2 runs (5 to 7 atoms): 11 to 33 s each on 4 vCPUs (AMD EPYC).", "PBE0 single points without and with spin–orbit coupling, in the DFT code, 3 runs (5 to 12 atoms): 3 to 18 s each on 4 vCPUs (AMD EPYC).", "CCSD(T) in a triple-zeta basis, and MP2 in a quadruple-zeta one, in the DFT code (12 atoms): 199 s on 16 vCPUs (AMD EPYC).", "CCSD(T) in a triple-zeta basis, and MP2 in a quadruple-zeta one, in the DFT code (5 atoms): 28 s on 8 vCPUs (AMD EPYC).", "CCSD(T) in a triple-zeta basis, and MP2 in a quadruple-zeta one, in the DFT code (7 atoms): 5 s on 4 vCPUs (AMD EPYC).", "PBE0-D3(BJ) single points of the two unrelaxed fragments, in the DFT code (5 atoms): 14 s on 4 vCPUs (AMD EPYC)."]}